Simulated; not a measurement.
{"series": "The Al adatom on Al2Lu (C15)", "what_changes": "the face", "about": "These values are gathered from the members' own records, and the series may have further members that aren't given here. A pair of members is compared in the methods that have both. The methods disagree on it if two put it in opposite orders, each by more than any stated margin, and it's otherwise too close to tell if one is within that margin. Signs are counted likewise. A percentage is null where the mean size is within the margin. Agreement between methods doesn't show that they're right.", "quantities": [{"quantity": "its migration barrier in the easiest direction, in eV", "methods_and_checks": ["Plane-wave DFT, on the structures of each member's meta-GGA, which began from a learned potential's search. PBEsol and RPBE are single points. A migration barrier is the highest saddle of the lowest route found on which the defect advances without end, over the lowest form that has the same atoms, which needn't lie on that route. The faces are bare and relaxed, and are ideal cuts unless a note says otherwise. A plane's energy here is the mean of an ideal cut's two sides, so a single face of another plane can be lower. This method missed its lab check. The main method differed from 11 measured barriers of a metal's own adatom, on faces of Al, Cu, Ir, Rh and W, by 22% on average (9 too high), and gave no value for 1 more. Our limit for passing is 20%. Vacancies, formation energies and compounds' faces are unchecked."], "members": [{"member": "(100)", "note": "Its cell has 64 sites. In r²SCAN the Al adatom on (100) forms for under 0.15 eV, so in equilibrium this face wouldn't stay as it was cut. In r²SCAN the Lu vacancy on (100) forms for under 0.15 eV, so in equilibrium this face wouldn't stay as it was cut.", "r²SCAN": 0.93, "PBEsol": 0.9, "RPBE": 0.8}, {"member": "(110)", "note": "Its cell has 96 sites. The search found other magnetic states, lower by up to 0.09 eV in r²SCAN. Their energies are used, but their structures weren't relaxed again. r²SCAN tends to overstate metals' magnetism. In r²SCAN the Al adatom on (110) forms for under 0.15 eV, so in equilibrium this face wouldn't stay as it was cut.", "r²SCAN": 1.76, "PBEsol": 1.65, "RPBE": 1.5}, {"member": "(111)", "note": "Its cell has 60 sites.", "r²SCAN": 0.79, "PBEsol": 0.8, "RPBE": 0.55}], "agreement": {"margin": 0.05, "all methods": {"on_each_member's_sign": {"agree": 3, "disagree": 0}, "on_each_pair's_order": {"agree": 3, "disagree": 0}}, "PBEsol against r²SCAN": {"on_each_member's_sign": {"agree": 3, "disagree": 0}, "on_each_pair's_order": {"agree": 3, "disagree": 0}, "mean_difference": -0.0433, "mean_absolute_difference_as_percent_of_the_mean_size": 4.3, "mean_absolute_difference_in_changes_between_members_as_percent_of_their_mean_size": 12.4}, "RPBE against r²SCAN": {"on_each_member's_sign": {"agree": 3, "disagree": 0}, "on_each_pair's_order": {"agree": 3, "disagree": 0}, "mean_difference": -0.21, "mean_absolute_difference_as_percent_of_the_mean_size": 18.1, "mean_absolute_difference_in_changes_between_members_as_percent_of_their_mean_size": 13.4}}}, {"quantity": "its activation energy in the easiest direction, with its effective formation from the bulk at the exact composition, in eV", "methods_and_checks": ["Plane-wave DFT, on the structures of each member's meta-GGA, which began from a learned potential's search. PBEsol and RPBE are single points. A migration barrier is the highest saddle of the lowest route found on which the defect advances without end, over the lowest form that has the same atoms, which needn't lie on that route. The faces are bare and relaxed, and are ideal cuts unless a note says otherwise. A plane's energy here is the mean of an ideal cut's two sides, so a single face of another plane can be lower. This method missed its lab check. The main method differed from 11 measured barriers of a metal's own adatom, on faces of Al, Cu, Ir, Rh and W, by 22% on average (9 too high), and gave no value for 1 more. Our limit for passing is 20%. Vacancies, formation energies and compounds' faces are unchecked."], "members": [{"member": "(100)", "note": "Its cell has 64 sites. In r²SCAN the Al adatom on (100) forms for under 0.15 eV, so in equilibrium this face wouldn't stay as it was cut. In r²SCAN the Lu vacancy on (100) forms for under 0.15 eV, so in equilibrium this face wouldn't stay as it was cut.", "PBEsol": 1.09}, {"member": "(111)", "note": "Its cell has 60 sites.", "r²SCAN": 1.79, "PBEsol": 1.71, "RPBE": 1.51}]}]}